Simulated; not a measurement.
{"formula": "FrSnSb", "space_group": "P6_3mc", "property": "spin–orbit splittings at the band edges", "method": {"name": "r²SCAN with spin–orbit coupling", "program": "dft", "known_error": "In our tests on 11 semiconductors with no atom heavier than tellurium, r²SCAN's split-off energies were typically 5% under the measured ones (in Carrier and Wei, arXiv:cond-mat/0403409), while its gaps are usually too narrow, and its spin splittings have had only one test against measurement (Sakano et al., arXiv:1205.3005)."}, "notes": ["The bands, and so the gap, were made self-consistent with spin–orbit coupling, with no atom moved.", "Coordinates of k are in the reciprocal axes of the conventional cell.", "The remaining notes are on the crystal's structure and ground state.", "Nearly all the compounds of Fr from which the hull is built are copies of like elements' compounds, so a missing competing phase is likelier than usual.", "The ground state's two gaps alone don't show whether spin–orbit coupling has inverted the bands.", "With spin–orbit coupling a gap in r²SCAN+rVV10 is usually too narrow, unless the bands are inverted, so it needn't be nearer the real one than the gap without."], "caution": "Some of these results are doubtful; see the notes after them.", "structure": {"cell": {"a": 4.473, "c": 14.483}, "sites": [["Fr", "2b", "1/3", "2/3", 0], ["Sn", "2a", 0, 0, 0.2091], ["Sb", "2b", "1/3", "2/3", 0.3042]], "relaxed_in": "r²SCAN+rVV10", "starting_structure": "a guess, made by putting other elements into another crystal's structure, with its cell estimated from like compounds, by learned potentials and a fit to DFT's volumes"}, "values": {"r²SCAN_gap_without_the_coupling_eV": 0.36, "r²SCAN_gap_with_the_coupling_eV": 0.2, "valence_top_at": "near k = (0.05, 0, 0)", "conduction_bottom_at": "near k = (0.02, 0.01, 0)", "valence_spin_splitting_meV": 210, "conduction_spin_splitting_meV": 120, "conduction_spin_splitting_coefficient_α_eV_Å": 1.4}, "ground_state": {"method": "r²SCAN+rVV10", "program": "dft", "energy_above_hull_meV_per_atom": 0, "magnetic_order": "none"}, "notes_on_the_results": {"notes": ["In so narrow a gap the coupling may have inverted the bands, which this calculation doesn't check.", "Without the coupling, neither edge is a threefold level that lies clear of the other bands, so no split-off energy is given.", "Spins at the valence edge: the band's two branches lie 209 meV apart. The edge lies 0.082 Å⁻¹ from Γ, where time reversal makes them meet, and 225 meV higher than the band there. That is more than the splitting, so the edge has been moved by something else, and no linear coefficient describes it. Close to Γ the band's branches part by 2αk, with α of 2.02 eV Å across [0 0 1] and next to nothing along it, which doesn't count as the edge's.", "Spins at the conduction edge: the band's two branches lie 121 meV apart. The edge lies 0.045 Å⁻¹ from Γ, where time reversal makes them meet, and 39 meV lower than the band there. Near Γ they part by 2αk, with a linear coefficient α of 1.37 eV Å across [0 0 1] and next to nothing along it. The spins circle round the point at right angles to k, in Rashba's pattern. Their component along any one axis makes up at most 50% of their squared length, with each direction of k weighted by its splitting squared. Rashba's pattern makes up 100% of the spins' squared length, with the same weights.", "The remaining notes are on the crystal's structure and ground state.", "In r²SCAN+rVV10, a gap as narrow as this crystal's is often half the real one, or less."]}, "run_times": {"this_property": ["r²SCAN single point, 2 runs (6 atoms): 12 s (50 k-points) and 20 s (243 k-points) on 4 vCPUs (Intel Xeon).", "r²SCAN single point with band energies, 4 runs (6 atoms, 147 k-points): from 20 s (bands at 10 k-points) to 39 s (bands at 57 k-points) on 4 vCPUs (Intel Xeon), summing to 1.8 min.", "r²SCAN+SOC single point with band energies (6 atoms, 72 k-points, with a search for the band edges over many further k-points): 2.9 min on 16 vCPUs (Intel Xeon).", "Together these used 56 vCPU-minutes."]}}